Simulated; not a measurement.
{"formula": "Ba3Si2B6O16", "space_group": "P-1", "property": "infrared spectrum", "method": {"name": "r²SCAN, from the harmonic vibrations at Γ and the Born charges", "program": "dft", "known_error": "In our tests of r²SCAN on 200 measured infrared and Raman lines of 41 crystals, half of the frequencies were within 1.6% and nine in ten within 7%, soft ones worst, but no intensity was compared with a measurement."}, "notes": ["By symmetry, the optical modes are 39Ag, seen in Raman spectra alone; and 39Au, seen in infrared spectra alone.", "Only a few kinds of bond are examined in naming a mode's motion, so it may also stretch others.", "The lines are at their harmonic, transverse frequencies. Stability away from Γ wasn't calculated. Intensities are areas, averaged over directions and for a mole of the formula as it's written. A relative one has the largest as 100, and is null where symmetry forbids the line. Only the main shares of the kinetic energy are given.", "The remaining notes are on the crystal's structure and ground state.", "The gap in r²SCAN is typically 20 to 30% too narrow, by our tests."], "caution": "Some of these results are doubtful; see the notes after them.", "values": {"infrared_active_lines": 39, "strongest_line_cm-1": 928, "its_intensity_km_per_mol": 3357, "total_intensity_km_per_mol": 23011, "highest_polar_longitudinal_frequency_cm-1": 1448, "lines": [{"frequency_cm-1": 81, "symmetry": "Ag", "relative_intensity": null, "raman_active": true, "kinetic_energy": "Ba 58%, O 31%"}, {"frequency_cm-1": 82, "symmetry": "Au", "relative_intensity": 0, "raman_active": false, "kinetic_energy": "Ba 87%"}, {"frequency_cm-1": 83, "symmetry": "Ag", "relative_intensity": null, "raman_active": true, "kinetic_energy": "Ba 96%"}, {"frequency_cm-1": 96, "symmetry": "Au", "relative_intensity": 1, "raman_active": false, "kinetic_energy": "Ba 87%"}, {"frequency_cm-1": 100, "symmetry": "Ag", "relative_intensity": null, "raman_active": true, "kinetic_energy": "O 51%, Ba 40%"}, {"frequency_cm-1": 106, "symmetry": "Au", "relative_intensity": 3, "raman_active": false, "kinetic_energy": "Ba 61%, O 30%"}, {"frequency_cm-1": 112, "symmetry": "Ag", "relative_intensity": null, "raman_active": true, "kinetic_energy": "O 55%, Ba 34%"}, {"frequency_cm-1": 117, "symmetry": "Au", "relative_intensity": 6, "raman_active": false, "kinetic_energy": "O 48%, Ba 39%"}, {"frequency_cm-1": 121, "symmetry": "Ag", "relative_intensity": null, "raman_active": true, "kinetic_energy": "Ba 59%, O 32%"}, {"frequency_cm-1": 127, "symmetry": "Au", "relative_intensity": 7, "raman_active": false, "kinetic_energy": "O 43%, Ba 40%"}, {"frequency_cm-1": 137, "symmetry": "Au", "relative_intensity": 5, "raman_active": false, "kinetic_energy": "Ba 71%, O 24%"}, {"frequency_cm-1": 153, "symmetry": "Au", "relative_intensity": 4, "raman_active": false, "kinetic_energy": "O 67%, Ba 27%", "motion": "bends B₆O₁₆ groups"}, {"frequency_cm-1": 164, "symmetry": "Ag", "relative_intensity": null, "raman_active": true, "kinetic_energy": "O 77%", "motion": "bends B₆O₁₆ groups"}, {"frequency_cm-1": 167, "symmetry": "Au", "relative_intensity": 2, "raman_active": false, "kinetic_energy": "O 79%, Ba 17%", "motion": "bends B₆O₁₆ groups"}, {"frequency_cm-1": 179, "symmetry": "Ag", "relative_intensity": null, "raman_active": true, "kinetic_energy": "O 71%, Si 16%"}, {"frequency_cm-1": 201, "symmetry": "Ag", "relative_intensity": null, "raman_active": true, "kinetic_energy": "O 86%", "motion": "bends B₆O₁₆ groups"}, {"frequency_cm-1": 212, "symmetry": "Au", "relative_intensity": 7, "raman_active": false, "kinetic_energy": "O 84%", "motion": "bends B₆O₁₆ groups"}, {"frequency_cm-1": 225, "symmetry": "Ag", "relative_intensity": null, "raman_active": true, "kinetic_energy": "O 88%"}, {"frequency_cm-1": 245, "symmetry": "Ag", "relative_intensity": null, "raman_active": true, "kinetic_energy": "O 87%"}, {"frequency_cm-1": 261, "symmetry": "Au", "relative_intensity": 4, "raman_active": false, "kinetic_energy": "O 88%", "motion": "bends B₆O₁₆ groups"}, {"frequency_cm-1": 266, "symmetry": "Ag", "relative_intensity": null, "raman_active": true, "kinetic_energy": "O 88%", "motion": "bends B₆O₁₆ groups"}, {"frequency_cm-1": 285, "symmetry": "Au", "relative_intensity": 1, "raman_active": false, "kinetic_energy": "O 88%", "motion": "bends B₆O₁₆ groups"}, {"frequency_cm-1": 297, "symmetry": "Ag", "relative_intensity": null, "raman_active": true, "kinetic_energy": "O 87%", "motion": "bends B₆O₁₆ groups"}, {"frequency_cm-1": 308, "symmetry": "Au", "relative_intensity": 0, "raman_active": false, "kinetic_energy": "O 84%", "motion": "bends B₆O₁₆ groups"}, {"frequency_cm-1": 331, "symmetry": "Au", "relative_intensity": 0, "raman_active": false, "kinetic_energy": "O 83%", "motion": "bends B₆O₁₆ groups"}, {"frequency_cm-1": 338, "symmetry": "Ag", "relative_intensity": null, "raman_active": true, "kinetic_energy": "O 86%", "motion": "bends B₆O₁₆ groups"}, {"frequency_cm-1": 354, "symmetry": "Ag", "relative_intensity": null, "raman_active": true, "kinetic_energy": "O 81%", "motion": "bends B₆O₁₆ groups"}, {"frequency_cm-1": 362, "symmetry": "Au", "relative_intensity": 2, "raman_active": false, "kinetic_energy": "O 90%", "motion": "bends B₆O₁₆ groups"}, {"frequency_cm-1": 383, "symmetry": "Ag", "relative_intensity": null, "raman_active": true, "kinetic_energy": "O 79%", "motion": "bends B₆O₁₆ groups"}, {"frequency_cm-1": 386, "symmetry": "Au", "relative_intensity": 2, "raman_active": false, "kinetic_energy": "O 84%", "motion": "bends B₆O₁₆ groups"}, {"frequency_cm-1": 417, "symmetry": "Ag", "relative_intensity": null, "raman_active": true, "kinetic_energy": "O 70%, Si 20%", "motion": "bends B₆O₁₆ groups"}, {"frequency_cm-1": 419, "symmetry": "Au", "relative_intensity": 4, "raman_active": false, "kinetic_energy": "O 85%", "motion": "bends B₆O₁₆ groups"}, {"frequency_cm-1": 439, "symmetry": "Ag", "relative_intensity": null, "raman_active": true, "kinetic_energy": "O 81%", "motion": "bends B₆O₁₆ groups"}, {"frequency_cm-1": 442, "symmetry": "Au", "relative_intensity": 5, "raman_active": false, "kinetic_energy": "O 90%", "motion": "bends B₆O₁₆ groups"}, {"frequency_cm-1": 462, "symmetry": "Au", "relative_intensity": 11, "raman_active": false, "kinetic_energy": "O 68%, Si 21%", "motion": "bends B₆O₁₆ groups"}, {"frequency_cm-1": 483, "symmetry": "Ag", "relative_intensity": null, "raman_active": true, "kinetic_energy": "O 80%", "motion": "bends B₆O₁₆ groups"}, {"frequency_cm-1": 497, "symmetry": "Ag", "relative_intensity": null, "raman_active": true, "kinetic_energy": "O 67%, Si 27%", "motion": "bends B₆O₁₆ groups"}, {"frequency_cm-1": 520, "symmetry": "Au", "relative_intensity": 5, "raman_active": false, "kinetic_energy": "O 55%, Si 29%, B 15%", "motion": "bends B₆O₁₆ groups"}, {"frequency_cm-1": 523, "symmetry": "Ag", "relative_intensity": null, "raman_active": true, "kinetic_energy": "O 76%, B 19%", "motion": "bends B₆O₁₆ groups"}, {"frequency_cm-1": 546, "symmetry": "Au", "relative_intensity": 8, "raman_active": false, "kinetic_energy": "O 85%", "motion": "bends B₆O₁₆ groups"}, {"frequency_cm-1": 573, "symmetry": "Au", "relative_intensity": 15, "raman_active": false, "kinetic_energy": "O 76%, B 17%", "motion": "bends B₆O₁₆ groups"}, {"frequency_cm-1": 581, "symmetry": "Ag", "relative_intensity": null, "raman_active": true, "kinetic_energy": "O 78%", "motion": "bends B₆O₁₆ groups"}, {"frequency_cm-1": 598, "symmetry": "Au", "relative_intensity": 8, "raman_active": false, "kinetic_energy": "O 67%, B 27%", "motion": "bends B₆O₁₆ groups"}, {"frequency_cm-1": 617, "symmetry": "Ag", "relative_intensity": null, "raman_active": true, "kinetic_energy": "O 78%, B 16%", "motion": "bends B₆O₁₆ groups"}, {"frequency_cm-1": 620, "symmetry": "Au", "relative_intensity": 12, "raman_active": false, "kinetic_energy": "O 80%, B 16%", "motion": "bends B₆O₁₆ groups"}, {"frequency_cm-1": 630, "symmetry": "Ag", "relative_intensity": null, "raman_active": true, "kinetic_energy": "O 80%, B 15%", "motion": "bends B₆O₁₆ groups"}, {"frequency_cm-1": 661, "symmetry": "Ag", "relative_intensity": null, "raman_active": true, "kinetic_energy": "O 93%", "motion": "bends B₆O₁₆ groups"}, {"frequency_cm-1": 668, "symmetry": "Au", "relative_intensity": 0, "raman_active": false, "kinetic_energy": "O 95%", "motion": "bends B₆O₁₆ groups"}, {"frequency_cm-1": 697, "symmetry": "Au", "relative_intensity": 3, "raman_active": false, "kinetic_energy": "B 51%, O 42%", "motion": "bends B₆O₁₆ groups"}, {"frequency_cm-1": 742, "symmetry": "Ag", "relative_intensity": null, "raman_active": true, "kinetic_energy": "B 50%, O 45%", "motion": "bends B₆O₁₆ groups"}, {"frequency_cm-1": 777, "symmetry": "Ag", "relative_intensity": null, "raman_active": true, "kinetic_energy": "B 53%, O 42%", "motion": "bends B₆O₁₆ groups"}, {"frequency_cm-1": 785, "symmetry": "Au", "relative_intensity": 26, "raman_active": false, "kinetic_energy": "O 57%, B 40%", "motion": "bends B₆O₁₆ groups"}, {"frequency_cm-1": 816, "symmetry": "Ag", "relative_intensity": null, "raman_active": true, "kinetic_energy": "O 50%, B 46%", "motion": "stretches B–O"}, {"frequency_cm-1": 822, "symmetry": "Au", "relative_intensity": 33, "raman_active": false, "kinetic_energy": "B 65%, O 29%", "motion": "stretches B–O"}, {"frequency_cm-1": 857, "symmetry": "Au", "relative_intensity": 30, "raman_active": false, "kinetic_energy": "B 70%, O 27%", "motion": "stretches B–O antisymmetrically"}, {"frequency_cm-1": 866, "symmetry": "Au", "relative_intensity": 19, "raman_active": false, "kinetic_energy": "O 50%, B 48%"}, {"frequency_cm-1": 870, "symmetry": "Ag", "relative_intensity": null, "raman_active": true, "kinetic_energy": "B 62%, O 37%", "motion": "stretches B–O"}, {"frequency_cm-1": 875, "symmetry": "Ag", "relative_intensity": null, "raman_active": true, "kinetic_energy": "B 51%, O 49%", "motion": "stretches B–O"}, {"frequency_cm-1": 898, "symmetry": "Ag", "relative_intensity": null, "raman_active": true, "kinetic_energy": "B 65%, O 31%", "motion": "stretches B–O"}, {"frequency_cm-1": 908, "symmetry": "Au", "relative_intensity": 26, "raman_active": false, "kinetic_energy": "O 66%, Si 25%", "motion": "stretches Si–O"}, {"frequency_cm-1": 917, "symmetry": "Ag", "relative_intensity": null, "raman_active": true, "kinetic_energy": "O 51%, Si 34%", "motion": "stretches Si–O"}, {"frequency_cm-1": 922, "symmetry": "Au", "relative_intensity": 94, "raman_active": false, "kinetic_energy": "O 42%, B 38%, Si 20%"}, {"frequency_cm-1": 928, "symmetry": "Au", "relative_intensity": 100, "raman_active": false, "kinetic_energy": "O 55%, B 34%", "motion": "stretches B–O"}, {"frequency_cm-1": 961, "symmetry": "Ag", "relative_intensity": null, "raman_active": true, "kinetic_energy": "O 55%, B 33%", "motion": "stretches B–O"}, {"frequency_cm-1": 976, "symmetry": "Ag", "relative_intensity": null, "raman_active": true, "kinetic_energy": "O 56%, Si 33%", "motion": "stretches Si–O"}, {"frequency_cm-1": 993, "symmetry": "Au", "relative_intensity": 13, "raman_active": false, "kinetic_energy": "B 43%, O 37%, Si 20%", "motion": "stretches Si–O"}, {"frequency_cm-1": 998, "symmetry": "Ag", "relative_intensity": null, "raman_active": true, "kinetic_energy": "O 73%, B 22%", "motion": "stretches B–O"}, {"frequency_cm-1": 1033, "symmetry": "Au", "relative_intensity": 40, "raman_active": false, "kinetic_energy": "O 68%, B 27%", "motion": "stretches B–O antisymmetrically"}, {"frequency_cm-1": 1045, "symmetry": "Ag", "relative_intensity": null, "raman_active": true, "kinetic_energy": "O 48%, B 38%", "motion": "stretches B–O"}, {"frequency_cm-1": 1050, "symmetry": "Au", "relative_intensity": 8, "raman_active": false, "kinetic_energy": "O 50%, B 49%", "motion": "stretches B–O"}, {"frequency_cm-1": 1075, "symmetry": "Au", "relative_intensity": 34, "raman_active": false, "kinetic_energy": "B 60%, O 36%", "motion": "stretches B–O"}, {"frequency_cm-1": 1086, "symmetry": "Ag", "relative_intensity": null, "raman_active": true, "kinetic_energy": "B 52%, O 48%", "motion": "stretches B–O"}, {"frequency_cm-1": 1088, "symmetry": "Au", "relative_intensity": 57, "raman_active": false, "kinetic_energy": "O 69%, B 19%", "motion": "stretches B–O"}, {"frequency_cm-1": 1128, "symmetry": "Ag", "relative_intensity": null, "raman_active": true, "kinetic_energy": "B 59%, O 41%", "motion": "stretches B–O symmetrically"}, {"frequency_cm-1": 1232, "symmetry": "Ag", "relative_intensity": null, "raman_active": true, "kinetic_energy": "B 60%, O 38%", "motion": "stretches B–O"}, {"frequency_cm-1": 1249, "symmetry": "Au", "relative_intensity": 16, "raman_active": false, "kinetic_energy": "B 64%, O 34%", "motion": "stretches B–O"}, {"frequency_cm-1": 1383, "symmetry": "Ag", "relative_intensity": null, "raman_active": true, "kinetic_energy": "B 71%, O 29%", "motion": "stretches B–O"}, {"frequency_cm-1": 1384, "symmetry": "Au", "relative_intensity": 73, "raman_active": false, "kinetic_energy": "B 72%, O 28%", "motion": "stretches B–O"}]}, "structure": {"cell": {"a": 5.032, "b": 7.572, "c": 8.547, "alpha": 77.17, "beta": 77.73, "gamma": 87.36}, "sites": [["Ba", "1a", 0, 0, 0], ["Ba", "2i", 0.1211, 0.5798, 0.7341], ["Si", "2i", 0.2589, 0.1738, 0.5595], ["B", "2i", 0.3167, 0.7597, 0.296], ["B", "2i", 0.469, 0.3047, 0.9755], ["B", "2i", 0.4787, 0.0916, 0.253], ["O", "2i", 0.0287, 0.7267, 0.3888], ["O", "2i", 0.2003, 0.3242, 0.9943], ["O", "2i", 0.2786, 0.972, 0.6724], ["O", "2i", 0.2847, 0.1783, 0.3665], ["O", "2i", 0.3551, 0.6391, 0.1784], ["O", "2i", 0.3655, 0.9451, 0.2048], ["O", "2i", 0.4041, 0.7715, 0.8954], ["O", "2i", 0.4987, 0.7057, 0.4147]], "relaxed_in": "r²SCAN", "starting_structure": "a measured one from the Crystallography Open Database"}, "ground_state": {"method": "r²SCAN", "program": "dft", "energy_above_hull_meV_per_atom": 0, "magnetic_order": "none"}, "notes_on_the_results": {"notes": ["The second strongest line, at 922 cm⁻¹, is 94% as strong as the strongest, so a small error could make them change places.", "The Born charges, as means over directions and each element's atoms, are 2.73 for Ba, 3.20 for Si, 2.39 for B and −1.81 for O. A line's dipole needn't follow from the mean Born charges, since their principal values run from 0.84 to 2.88 for B and from −2.89 to −1.07 for O."]}, "run_times": {"this_property": ["r²SCAN DFPT Γ-point phonons, permittivity and Born charges with their ground state (27 atoms, 36 k-points, further k-points of its own for the field's response): 5 s on one H100 GPU."]}}